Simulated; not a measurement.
{"film": "amorphous In–Ga–Zn oxide (In:Ga:Zn = 1:3:6)", "defect": "an oxygen vacancy", "method": "Plane-wave PAW DFT in VASP 6.6.1, with the potentials In_d, Ga_d_GW, Zn, O and H, at 450 eV, in a periodic amorphous cell of about 72 metal atoms, made self-consistent at the one k-point (¼, ¼, ¼). Each run begins with a rough one in PBEsol, which in a charged cell gives a BRMIX warning, as it starts from neutral atoms. Every run is a single point at a structure that r²SCAN relaxed in our DFT code, in a cell that a learned potential had quenched. A defect's structure is a minimum from a search about one site. It needn't be the lowest there, nor its charge the stable one. The cell has one defect for about 100 O, and a uniform background cancels any charge. Its O are matched to the perfect film's by the least movement, which also names any vacant site, and a distance from the defect is from the nearest of that site and its H. The O K edge is the absorption of X-rays by one O's 1s electron, in the dipole approximation, as the mean of three polarisations. The cell is made self-consistent, without spin, with a whole 1s electron or half of one taken from that O and from the cell, in the meta-GGA r²SCAN or LAK. With that density held, the empty levels are found at four special k-points. A line's energy is its level, plus the cost in total energy of the whole hole in the same functional, plus one constant for each method, which puts crystalline ZnO's highest peak at 537.6 eV, the median of seven published spectra, which span 1.1 eV. Lines are Gaussians, 1 eV wide at half height, and there are no vibrations or excitations of a second electron. Everything is for 528 to 548 eV. The edge is where the cross-section first reaches 0.25 Mb, the mean energy is weighted by it, and a peak is a maximum that stands out by 3% of the highest. An initial-state shift is the depth of r²SCAN's 1s level with no hole, less the mean in the perfect cell. For that, the levels of the half of the atoms that lie furthest from the defect are aligned with the perfect cell's. The O is the hydroxyl's, or at a vacancy the one within 4 Å whose level the vacancy changes most, up or down. It's compared with the O at the same site of the perfect film. A film's spectrum would be the mean over all its O. In, Ga and Zn count as bonded to O within 2.65, 2.35 and 2.5 Å, and to H within 2.45, 2.2 and 2.25, and H to O within 1.3.", "film's_making": "The film is modelled by 8 cubic, periodic and stoichiometric cells of 154 atoms, with no surface and no hydrogen of their own. A learned potential cooled each from a melt, at 10 K/ps from 1,900 to 700 K, at no pressure. r²SCAN relaxed the cells to zero pressure, though a cube keeps a shear stress of about 1 GPa, and aged them: it put a vacancy (neutral, and +2) or a proton at each O, or a hydride beside each metal atom, relaxed, undid that and relaxed again, and kept any form that was over 0.04 eV lower with no O–O or metal–metal bond. A wider search can still find lower ones. A sputtered or ALD film isn't made so, and its structure may differ.", "known_errors": "At three sites in r²SCAN with a whole hole, a 3×3×3 mesh in place of the four k-points changed the cross-section by 1% on average, and moved the edge and peaks by at most 0.1 eV, though a faint peak can come or go. No larger cell was tried, and no second code has repeated a spectrum.", "lab_check": "Six measured peaks of crystalline β-Ga₂O₃, In₂O₃ and Mg(OH)₂ were compared with our nearest ones. On the scale that we had fixed beforehand, from the highest peaks of ZnO and MgO, r²SCAN's with a whole hole were 1.0 eV off on average, or 30% of the peaks' spacing, which misses our bar of 15%. That matched different peaks of MgO, so after seeing the spectra we set the scale here on ZnO alone. On it the miss is 0.5 eV (15%) with a whole hole in either functional, which is no fresh test. Half a hole does as well on the oxides, but gives no separate first peak in the hydroxide. The heights weren't checked, and we found no measured spectrum of a film like these or of a defect.", "series": "O K edges: oxygen vacancies in amorphous In–Ga–Zn oxide (In:Ga:Zn = 1:3:6)", "cell": {"name": "cell 8, site 103", "atoms_with_no_defect": "In7 Ga21 Zn42 O84", "side_Å": 12.48, "film's_density_g/cm³": 5.44}, "charge": "0", "metals_about_the_vacant_site_in_the_perfect_film": "Ga2Zn", "atoms_within_4_Å_of_the_defect_or_described_below,_by_their_numbers_in_this_cell,_xyz_in_Å": "the vacant site: 0.00 0.00 0.00; Ga 19: -0.55 -0.15 -1.36; Ga 16: -0.52 -1.32 0.77; Zn 40: 1.42 1.36 1.37; O 151: -0.31 1.76 1.87; O 77: 0.82 0.63 -2.41; O 115: 1.02 -2.10 1.41; O 133: -2.16 0.94 -1.72; O 102: -1.34 -1.01 2.40; O 82: -1.20 -1.53 -2.42; O 120: -1.54 -2.73 0.14; O 86: 2.00 2.46 -0.17; Ga 26: 2.18 1.71 -1.88; Zn 53: -2.16 2.35 1.33; O 129: 2.58 0.35 2.39; Ga 10: 2.69 -1.40 1.86; Zn 55: -1.58 2.81 -1.80; O 113: -1.39 3.54 -0.05", "O": "atom 151", "is": "the most changed O within 4 Å", "neighbours_(and_how_many_O_each_metal_has)": "Ga at 1.83 Å (4 O), Zn at 1.85 Å (3 O), Zn at 2.01 Å (4 O)", "from_the_defect_Å": 2.59, "in_the_perfect_film": "Ga at 1.80 Å (4 O), Zn at 1.89 Å (4 O), Zn at 1.95 Å (4 O)", "moved_from_there_Å": 0.39, "initial-state_shift_in_r²SCAN_eV": -0.03, "of_which_the_change_from_the_perfect_film_eV": 0.45, "absorption_in_the_perfect_film": {"cross-section_in_Mb_at_every_0.5_eV_from_528_eV": {"r²SCAN, whole hole": "0.00 0.00 0.00 0.00 0.00 0.01 0.03 0.08 0.17 0.30 0.49 0.67 0.81 0.95 1.04 0.93 0.81 0.72 0.75 0.90 0.91 0.78 0.63 0.55 0.51 0.52 0.57 0.53 0.42 0.38 0.42 0.43 0.43 0.41 0.38 0.41 0.43 0.40 0.37 0.35 0.34", "r²SCAN, half a hole": "0.00 0.00 0.00 0.00 0.01 0.02 0.06 0.12 0.19 0.28 0.42 0.54 0.68 0.90 1.01 0.96 0.86 0.82 0.95 1.08 1.05 0.93 0.82 0.71 0.65 0.68 0.70 0.60 0.53 0.55 0.55 0.53 0.52 0.48 0.49 0.51 0.49 0.45 0.41 0.40 0.43", "LAK, whole hole": "0.00 0.00 0.00 0.00 0.00 0.01 0.04 0.10 0.19 0.33 0.51 0.67 0.79 0.95 1.03 0.91 0.78 0.69 0.73 0.85 0.85 0.72 0.60 0.53 0.49 0.50 0.53 0.50 0.40 0.38 0.41 0.42 0.42 0.40 0.38 0.39 0.41 0.39 0.36 0.34 0.34"}, "peaks_in_eV_(and_Mb)": {"r²SCAN, whole hole": "534.9 (1.04), 537.8 (0.93), 541.1 (0.57), 543.5 (0.43), 545.9 (0.43)", "r²SCAN, half a hole": "535.0 (1.01), 537.6 (1.09), 540.8 (0.70), 545.5 (0.51)", "LAK, whole hole": "534.9 (1.03), 537.7 (0.88), 541.1 (0.53), 543.5 (0.42), 546.0 (0.41)"}, "edge_eV": {"r²SCAN, whole hole": 532.32, "r²SCAN, half a hole": 532.35, "LAK, whole hole": 532.23}, "mean_energy_eV": {"r²SCAN, whole hole": 538.92, "r²SCAN, half a hole": 539.25, "LAK, whole hole": 538.85}}, "absorption_with_the_defect": {"cross-section_in_Mb_at_every_0.5_eV_from_528_eV": {"r²SCAN, whole hole": "0.00 0.00 0.00 0.00 0.00 0.01 0.05 0.14 0.28 0.46 0.63 0.75 0.91 1.03 1.02 0.91 0.74 0.61 0.60 0.68 0.72 0.64 0.57 0.55 0.55 0.52 0.51 0.51 0.49 0.45 0.46 0.49 0.49 0.47 0.43 0.43 0.44 0.39 0.32 0.30 0.31", "r²SCAN, half a hole": "0.00 0.00 0.00 0.00 0.01 0.03 0.09 0.18 0.30 0.46 0.55 0.66 0.82 0.95 1.03 1.03 0.86 0.74 0.78 0.88 0.85 0.76 0.73 0.71 0.66 0.63 0.63 0.59 0.55 0.56 0.60 0.61 0.59 0.56 0.55 0.55 0.50 0.41 0.36 0.34 0.37", "LAK, whole hole": "0.00 0.00 0.00 0.00 0.00 0.01 0.06 0.16 0.30 0.48 0.63 0.75 0.91 1.02 0.99 0.87 0.71 0.59 0.58 0.66 0.68 0.60 0.53 0.52 0.53 0.50 0.49 0.49 0.47 0.45 0.47 0.49 0.48 0.45 0.41 0.42 0.43 0.38 0.31 0.29 0.30"}, "peaks_in_eV_(and_Mb)": {"r²SCAN, whole hole": "534.7 (1.04), 537.9 (0.72), 543.8 (0.49)", "r²SCAN, half a hole": "535.2 (1.05), 537.6 (0.89), 543.5 (0.61)", "LAK, whole hole": "534.6 (1.03), 537.8 (0.69), 543.6 (0.49)"}, "edge_eV": {"r²SCAN, whole hole": 531.92, "r²SCAN, half a hole": 531.81, "LAK, whole hole": 531.83}, "mean_energy_eV": {"r²SCAN, whole hole": 538.8, "r²SCAN, half a hole": 539.06, "LAK, whole hole": 538.75}}, "change_from_the_perfect_film_eV": {"edge": {"r²SCAN, whole hole": -0.4, "r²SCAN, half a hole": -0.54, "LAK, whole hole": -0.4}, "mean energy": {"r²SCAN, whole hole": -0.12, "r²SCAN, half a hole": -0.19, "LAK, whole hole": -0.1}}, "run_times": ["r²SCAN ground state, with core levels and field gradients, in VASP, 2 runs (153 to 154 atoms): 494 to 718 s each on 16 vCPUs (AMD EPYC).", "r²SCAN single point with a core hole, and its absorption at that density, in VASP, 2 runs (153 to 154 atoms): 1,248 to 1,877 s each on 16 vCPUs (AMD EPYC).", "r²SCAN single point with half a core hole, and its absorption at that density, in VASP, 2 runs (153 to 154 atoms): 1,147 to 1,666 s each on 16 vCPUs (Intel Xeon).", "LAK single point with a core hole, and its absorption at that density, in VASP, 2 runs (153 to 154 atoms): 1,238 to 1,650 s each on 16 vCPUs (Intel Xeon).", "LAK ground state, with core levels and field gradients, in VASP, 2 runs (153 to 154 atoms): 682 to 692 s each on 16 vCPUs (AMD EPYC)."]}